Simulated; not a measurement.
{"formula": "YPtAu", "space_group": "I4mm", "property": "orbital make-up of the electronic states", "method": {"name": "r²SCAN, with Löwdin's projections of the states", "program": "our DFT code", "known_error": "In our tests on 61 crystals, our DFT code and VASP agreed within 0.05 eV on a centre and 1 point on a share nine times in ten, but another choice of orbitals often changes a share by 10 to 60% of itself, and typically moves a centre by 0.1 eV, or by 0.3 for an early metal's d and 0.7 for a metal's p."}, "notes": ["Our DFT code projects the states on free atoms' orbitals, made orthogonal by Löwdin's method, and our own script averages over energy, so counts and shares are approximate.", "A shell's centre is the mean energy of the middle 80% of its filled states, over all its element's atoms, and its marks are the means around their 10% and 90% points. Its count includes its share of the bonds, so a formally empty shell has one too.", "Energies are from the Fermi level, and states are counted down to −12 eV, or −17 for Y 4d. A shell may have gaps between its marks, so its centre is a mean and needn't be a level. Weight in a distant band can pull a mark far out, and the centre too.", "Densities of states are of both spins, and are converged to about 5%, except beside narrow peaks and in dips. Those at the Fermi level are averaged over about 0.1 eV, so beside a steep edge they take in its tail.", "The rest of the states lies in shells that aren't named, such as most elements' outer s, or in no orbital, as between the atoms. Most metals' empty p shells aren't projected on, so their neighbours' counts and shares take in part of that weight.", "The d shell of Y is wide enough to take in part of the neighbours' states, so its weight in the filled states and at the Fermi level can be too high.", "These states are calculated without spin–orbit coupling, which would split Au 5d and Pt 5d."], "structure": {"cell": {"a": 3.668, "c": 8.955}, "sites": [["Y", "2a", 0, 0, 0], ["Pt", "2a", 0, 0, 0.3443], ["Au", "2a", 0, 0, 0.6724]], "relaxed_in": "r²SCAN", "starting_structure": "a calculated one from the Alexandria database"}, "values": {"filled_shells": {"Y 4d": {"electrons_per_atom": 2.1, "centre_eV": -2.82, "lower_mark_eV": -5.4, "upper_mark_eV": -0.4}, "Pt 5d": {"electrons_per_atom": 9.1, "centre_eV": -2.56, "lower_mark_eV": -4.6, "upper_mark_eV": -1.5}, "Au 5d": {"electrons_per_atom": 9.6, "centre_eV": -4.57, "lower_mark_eV": -5.4, "upper_mark_eV": -2.6}}, "states_at_the_fermi_level_per_eV_per_atom": 0.4, "mean_states_per_eV_per_atom_in_ranges_from_the_fermi_level": {"−1.5 to 0 eV": 0.49, "−0.3 to 0 eV": 0.33, "0 to 0.3 eV": 0.41, "0 to 1.5 eV": 0.34}, "shares_at_the_fermi_level_percent": {"Y 4d": 51, "Pt 5d": 11, "Au 5d": 2, "the rest": 36}, "states_at_the_fermi_level_per_eV_per_atom_of_its_element": {"Y 4d": 0.62, "Pt 5d": 0.13, "Au 5d": 0.027}}, "ground_state": {"method": "r²SCAN", "program": "our DFT code", "energy_above_hull_meV_per_atom": 76, "magnetic_order": "none"}, "notes_on_the_results": {"notes": ["Within 1.5 eV of the Fermi level the density of states, per eV and atom and averaged over about 0.1 eV, is highest (1.08) at the lower end of that range. Within 1.5 eV of the Fermi level it is lowest (0.22) at the upper end of that range."]}, "run_times": {"this_property": ["Our DFT code, r²SCAN single point with density of states (3 atoms, 11×11×11 k-mesh, 19×19×19 k-mesh for the density of states): 65 s on 4 vCPUs (Intel Xeon)."]}}